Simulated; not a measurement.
{"formula": "(NH4)2Cd3(SO4)3(OH)2·2H2O", "space_group": "Cmc2_1", "property": "relaxed structure and formation energy", "method": {"name": "r²SCAN+rVV10", "program": "dft", "known_error": "On layered crystals in our tests, it missed measured formation enthalpies by 0.08 eV per atom and volumes by 1.9% on average. Its competing phases and elements may have used any of our builds. Put on one zero, their energies agreed within 0.13 meV per atom in nine of ten, but about one magnetic run in fifty ended in another state."}, "notes": ["The hull is built from a list of measured and predicted phases of these elements, in the same method. Most of those were relaxed by a learned potential and then loosely by DFT, which in a few left the potential's cell as it was.", "The formation energy leaves out zero-point energy, which matters with so much hydrogen, and in our tests those of compounds rich in N–H bonds lay 0.06 to 0.19 eV per atom below their measured enthalpies.", "A label such as H1 counts that element's sites, in the structure's order.", "Our list of phases has no other structure of this formula, so none was compared.", "The gap in r²SCAN+rVV10 is typically 20 to 30% too narrow, by our tests."], "structure": {"cell": {"a": 18.708, "b": 7.858, "c": 9.939}, "sites": [["N", "8b", 0.1977, 0.0368, 0.0019], ["H", "4a", 0, 0.1804, 0.482], ["H", "4a", 0, 0.4725, 0.2309], ["H", "8b", 0.0942, 0.1707, 0.28], ["H", "8b", 0.1583, 0.0345, 0.4567], ["H", "8b", 0.1732, 0.2429, 0.2837], ["H", "8b", 0.1811, 0.1591, 1.0172], ["H", "8b", 0.2142, 0.0195, 0.5899], ["H", "8b", 0.2407, 0.0341, 0.9376], ["Cd", "4a", 0, 0.1889, 0.744], ["Cd", "8b", 0.089, 0.4535, 0.4508], ["S", "4a", 0, 0.1919, 0.0744], ["S", "8b", 0.1779, 0.2932, 0.7365], ["O", "4a", 0, 0.0684, 0.9619], ["O", "4a", 0, 0.0999, 0.2061], ["O", "4a", 0, 0.2866, 0.532], ["O", "4a", 0, 0.46, 0.8122], ["O", "8b", 0.065, 0.2988, 0.0704], ["O", "8b", 0.1222, 0.1594, 0.7446], ["O", "8b", 0.131, 0.2153, 0.3397], ["O", "8b", 0.1625, 0.4147, 0.6274], ["O", "8b", 0.1819, 0.3868, 0.8673], ["O", "8b", 0.2473, 0.2081, 0.7117]], "relaxed_in": "r²SCAN+rVV10", "before_relaxation": {"source": "a calculated one from the Materials Project", "space_group": "Cmc2_1", "cell": {"a": 18.702, "b": 7.92, "c": 10.012}, "sites": [["N", "8b", 0.1947, 0.0347, 0], ["H", "4a", 0, 0.1817, 0.4842], ["H", "4a", 0, 0.4742, 0.2345], ["H", "8b", 0.0922, 0.1787, 0.279], ["H", "8b", 0.1568, 0.033, 0.4478], ["H", "8b", 0.1726, 0.2439, 0.2834], ["H", "8b", 0.1844, 0.1615, 0.9944], ["H", "8b", 0.1964, 0.0045, 0.5972], ["H", "8b", 0.2433, 0.0064, 0.9568], ["Cd", "4a", 0, 0.1881, 0.7454], ["Cd", "8b", 0.0895, 0.4547, 0.4541], ["S", "4a", 0, 0.1899, 0.073], ["S", "8b", 0.1792, 0.2985, 0.7369], ["O", "4a", 0, 0.0674, 0.9615], ["O", "4a", 0, 0.0981, 0.2032], ["O", "4a", 0, 0.2869, 0.5344], ["O", "4a", 0, 0.4582, 0.815], ["O", "8b", 0.0648, 0.2953, 0.0692], ["O", "8b", 0.125, 0.1619, 0.7412], ["O", "8b", 0.1298, 0.2186, 0.3388], ["O", "8b", 0.161, 0.4241, 0.6346], ["O", "8b", 0.1821, 0.3831, 0.8706], ["O", "8b", 0.2492, 0.2226, 0.7088]]}}, "values": {"formation_energy_eV_per_atom": -1.199, "energy_above_hull_meV_per_atom": 1, "cohesive_energy_eV_per_atom": 3.86, "band_gap_eV": 4.16, "gap_is_direct": true, "least_direct_gap_eV": 4.16, "density_g_per_cm3": 3.33, "volume_Å3_per_atom": 9.61, "magnetic_order": "none", "dimensions_of_bonding": 2, "is_polar": true, "nearest_neighbours_Å": {"H–O": 0.97, "N–H": 1.02, "S–O": 1.47, "Cd–O": 2.24}, "neighbours": {"N": "4 H (1 at 1.02 and 3 at 1.03 Å)", "H1 and H3": "1 O at 0.97 Å, facing 1 O at 1.96 to 1.99 Å (O–H···O 155 to 162°)", "H2": "1 O at 0.97 Å, facing 2 O at 2.43 Å (O–H···O 149°)", "H4 and H8": "1 N at 1.03 Å, facing 1 O at 1.90 to 1.98 Å (N–H···O 143 to 150°)", "H5": "1 O at 0.99 Å, facing 1 O at 1.69 Å (O–H···O 171°)", "H6": "1 N at 1.02 Å, facing 1 O at 2.33 Å (N–H···O 129°)", "H7": "1 N at 1.03 Å, facing 1 O at 2.01 Å (N–H···O 157°)", "Cd1 and Cd2": "6 O at 2.24 to 2.36 Å [CdO₆ octahedron, angles 76 to 102°]", "S1 and S2": "4 O at 1.47 to 1.50 Å", "O1, O2, O5, O6, O8 and O9": "1 S at 1.47 to 1.50 Å and 1 Cd at 2.25 to 2.36 Å (S–O–Cd 115 to 141°)", "O3 and O4": "1 H at 0.97 Å and 3 Cd at 2.24 to 2.27 Å", "O7": "2 H at 0.97 and 0.99 Å (107° apart) and 1 Cd at 2.31 Å", "O10": "1 S at 1.48 Å"}, "shortest_distances_of_other_pairs_Å": {"Cd–Cd": 3.33}, "lowest_mixture_of_other_formulas": [{"formula": "(NH4)2SO4", "space_group": "Pna2_1", "share_of_atoms": 0.395, "formation_energy_eV_per_atom": -0.92, "structure_is_from": "the Materials Project"}, {"formula": "Cd2(SO4)(OH)2", "space_group": "P2_1/c", "share_of_atoms": 0.289, "formation_energy_eV_per_atom": -1.432, "structure_is_from": "the Materials Project"}, {"formula": "CdSO4·H2O", "space_group": "P2_1/c", "share_of_atoms": 0.237, "formation_energy_eV_per_atom": -1.428, "structure_is_from": "the Materials Project"}, {"formula": "H2O", "space_group": "R-3", "share_of_atoms": 0.079, "formation_energy_eV_per_atom": -1.067, "structure_is_from": "the Materials Project"}], "energy_above_that_mixture_meV_per_atom": 1}, "measured": ["Measured at an unlisted temperature: a = 18.906 Å, b = 7.948 Å and c = 9.981 Å (Yin, Acta Crystallographica E, 2011; COD 2230167). The relaxed volume is 2.6% smaller. In the measured cell, the relaxed fractional coordinates put every atom but H within 0.15 Å of its measured place, and every H within 0.70 Å. A measured place of H is often rough, above all where it was found with X-rays, which hardly see H and put it too near the atom that it is bonded to.", "Measured: volume 9.87 Å³/atom (296 K, diffraction)."], "notes_on_the_results": {"notes": ["DFT reaches this structure both by itself and after a learned potential has taken the relaxation's first steps. No distortion of lower symmetry was looked for, except any that an order of spins or orbitals brings, so the crystal may be unstable against one.", "Through its 6 O, Cd1 shares corners with 4 Cd (Cd–O–Cd 118 to 122°) and 4 S. Through its 6 O, Cd2 shares an edge with 1 Cd, and corners with 2 Cd (Cd–O–Cd 118 to 122°) and 3 S. Through its 4 O, S1 shares corners with 4 Cd. Through its 4 O, S2 shares corners with 3 Cd. That count leaves out N.", "The strongest bonds, judged by their lengths, form layers and separate NH₄ groups, and the shortest contact between those is H–O at 1.69 Å. That joins two of one kind of part, and not parts of different kinds. Between atoms other than H it is O–O at 2.68 Å.", "The formation energy is relative to N₂ molecules, H₂ molecules, hcp Cd, orthorhombic S₈ and O₂ molecules.", "The relaxed crystal is itself among the listed phases, one from the Materials Project, and the Materials Project or the COD lists a sample in its space group.", "No moments survive from a start with parallel spins.", "The band gap is direct, at Γ. The valence bands are as high at a point near k = (1, 0, 0.42), to within 0.01 eV. Here k is in the reciprocal axes of the conventional cell."]}, "run_times": {"relaxation_and_ground_state": ["The learned potential PET-MAD, first guess at the structure, which DFT may not use (76 atoms): 27 s on 4 vCPUs (Intel Xeon).", "r²SCAN+rVV10 single point, 2 runs (76 atoms, 3×3×3 k-mesh, spin-polarised): 29 to 36 s each on 16 vCPUs (AMD EPYC).", "r²SCAN+rVV10 relaxation, 4 runs (76 atoms): from 16 s (12 k-points, 3 steps) to 53 s (3×3×3 k-mesh, 11 steps) on 16 vCPUs (AMD EPYC), summing to 2.2 min.", "r²SCAN+rVV10 single point with band energies, 3 runs (76 atoms, 3×3×3 k-mesh): from 30 s (bands at 21 k-points) to 54 s (bands at 34 k-points) on 16 vCPUs, summing to 2.1 min.", "Together these used 87 vCPU-minutes."]}}